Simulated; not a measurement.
{"formula": "Zr2V4Ge3C3", "space_group": "C2/c", "property": "Bader charges", "method": {"name": "r²SCAN, with Bader's analysis of the density", "program": "our DFT code", "known_error": "In our tests on over 100 crystals, our DFT code's and VASP's mean charges of an element differed by 0.01 e in the median, and by about 0.3 e at most, in perchlorates, where our DFT code's match a calculation with all the electrons."}, "notes": ["A Bader charge is not an oxidation state: in a salt it's usually smaller, and in an alloy it also counts how the atoms share the space.", "Our own script averages the atoms' charges, and gives any maximum of the density on a bond between two like atoms of a non-metal or metalloid to those atoms.", "Electrons between the atoms, as in an electride, count as an atom's unless the density has a maximum there."], "structure": {"cell": {"a": 9.276, "b": 5.364, "c": 13.069, "beta": 104.17}, "sites": [["Zr", "8f", 0.0429, 0.0802, 0.8916], ["V", "8f", 0.1119, 0.4115, 0.08], ["V", "8f", 0.2245, 0.4213, 0.4198], ["Ge", "4e", 0, 0.5015, 0.25], ["Ge", "8f", 0.2081, 0.1225, 0.2521], ["C", "4c", 0.25, 0.25, 0], ["C", "8f", 0.0863, 0.2585, 0.4997]], "relaxed_in": "r²SCAN", "starting_structure": "a calculated one from the Open Quantum Materials Database"}, "values": {"mean_charges_e": {"Zr": 1.69, "V": 1.25, "Ge": -0.91, "C": -1.89}, "mean_basin_volumes_Å3": {"Zr": 12.9, "V": 9.4, "Ge": 19.7, "C": 11.8}}, "ground_state": {"method": "r²SCAN", "program": "our DFT code", "energy_above_hull_meV_per_atom": 46, "magnetic_order": "none"}, "run_times": {"this_property": ["Our DFT code, r²SCAN single point with Bader charges (24 atoms, 288 k-points): 59 s on 16 vCPUs (Intel Xeon)."]}}